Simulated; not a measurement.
{"formula": "LaFeP", "space_group": "P4/nmm", "property": "magnetocrystalline anisotropy and orbital moments", "method": {"name": "r²SCAN with spin–orbit coupling, in the projected form, by second variation, summed by tetrahedra", "program": "dft", "known_error": "On 20 ferromagnetic metals in our tests, given their measured structures and orders, it had the measured easy direction for 16 and the anisotropy constant within a factor of two for 10, but another order can reverse its sign. r²SCAN has no unique form for spins that can tilt. On 60 random magnets with small cells, in the DFT code but with smearing, older PAW data and coarser k-meshes, the spin–orbit part in its multicollinear form, which we trust less, differed from the projected form's by a median of 21%, and had the other sign for 6. In the projected form, second variation came within 10% of self-consistent runs for 56 of the 58 of those that had both."}, "notes": ["In the calculated order, spins are opposed in all of the Fe–Fe pairs at 2.71 Å and in none at 3.83 Å. The real crystal's pattern can be another.", "The anisotropy is for 0 K, and includes the dipolar energy. We haven't tested the orbital moments against measurements.", "The remaining notes are on the crystal's structure and ground state.", "In square sheets of Fe in tetrahedra, r²SCAN gives moments that are too large, and often a gap. Real crystals with such sheets are mostly metals, with smaller moments or, as in FeSe and LiFeAs, no magnetic order."], "caution": "The crystal's structure or ground state is in some doubt; see the notes after the results.", "structure": {"origin_choice": 2, "cell": {"a": 3.827, "c": 8.367}, "sites": [["La", "2c", 0.25, 0.25, 0.2908], ["Fe", "2a", 0.75, 0.25, 0], ["P", "2c", 0.25, 0.25, 0.8648]], "relaxed_in": "r²SCAN+rVV10", "starting_structure": "a calculated one from the Alexandria database"}, "values": {"anisotropy_constant_MJ_per_m3": 0.22, "anisotropy_energy_meV_per_magnetic_atom": 0.086, "easy_axis": "c", "direction_is_clear_of_the_k_point_error": true, "orbital_moments_μB": {"spins along c": {"Fe": 0.027}, "spins along a": {"Fe": 0.024}}}, "ground_state": {"method": "r²SCAN+rVV10", "program": "dft", "energy_above_hull_meV_per_atom": 318, "magnetic_order": "antiferromagnetic"}, "notes_on_the_results": {"notes": ["Spin–orbit coupling is added to the collinear state by second variation. In r²SCAN the spin moments within atomic spheres are Fe ±0.95 μB.", "The easy axis is c. Spins at right angles to it, along a, cost 0.086 meV per magnetic atom more, so K = 0.225 MJ/m³, to within about 0.029 from the k-points and how they are summed.", "In meV per magnetic atom, the energy along a less that along c is made of +0.088 from spin–orbit coupling in second variation with smearing, −0.007 from removing the smearing and +0.005 from the dipolar fields between the atoms (without a sample's shape). Half the change in each element's spin–orbit energy is La +0.037, Fe +0.051, P +0.000. That splits what two elements cause together equally between them, and would add up to the first part if second order were exact.", "Orbital moments are means over a site's atoms, projected on orthogonalised (Löwdin) atomic orbitals, in second variation, and positive where parallel to the atom's spin.", "The dipolar part is summed over the spin density of the run without spin–orbit coupling. It leaves out each atom's field on itself, taking an atom to be all the points that lie nearest to it. With touching spheres as the atoms, it would be +0.004 meV per magnetic atom, in place of +0.005.", "In its projected form, r²SCAN sees the spin density only along the direction that is being tested, so a tilt of the spins away from that direction has no exchange field.", "The finest k-mesh has 3,456 points. The directions' energies are summed on it by tetrahedra, which have no smearing but converge more slowly with the k-mesh. The density, the spin and orbital moments and the elements' shares have a Gaussian smearing of 0.1 eV. The PAW data and the cutoff, of 561 eV, are the defaults of the DFT code.", "The remaining notes are on the crystal's structure and ground state.", "DFT often gives a metal weak moments that the real one lacks, so this one's may not be real."]}, "run_times": {"this_property": ["r²SCAN single point (6 atoms, 432 k-points, spin-polarised): 28 s on 4 vCPUs (Intel Xeon).", "NumPy and SciPy, dipolar sum over the spin density: 3 s on 4 vCPUs (Intel Xeon).", "r²SCAN single point with force-theorem magnetic anisotropy, continued from the converged state (6 atoms, 432 k-points, 3,456-point k-mesh for the non-self-consistent bands, spin-polarised): 2.9 min on 4 vCPUs (Intel Xeon).", "Together these used 14 vCPU-minutes."]}}